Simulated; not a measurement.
{"formula": "Ni3Zn4", "space_group": "R-3m", "property": "electric field gradients and quadrupole couplings", "method": {"name": "r²SCAN", "program": "our DFT code", "known_error": "In our tests on 74 crystals, 83 quadrupole couplings of various elements lay typically 10% from the measured ones, and within 25% four times in five, though small ones can be far off."}, "notes": ["The gradients are for atoms at rest. Vzz is the tensor's principal value of largest size. A coupling is the size of eQVzz/h, for the isotope's tabulated quadrupole moment Q (Stone, IAEA, INDC(NDS)-0833, 2021). A site's number counts its element's sites in the structure's order."], "caution": "Some of these results are doubtful; see the notes after them.", "structure": {"cell": {"a": 4.028, "c": 18.995}, "sites": [["Ni", "3a", 0, 0, 0], ["Ni", "6c", 0, 0, 0.2579], ["Zn", "6c", 0, 0, 0.1301], ["Zn", "6c", 0, 0, 0.3859]], "relaxed_in": "r²SCAN", "starting_structure": "a calculated one from the Alexandria database"}, "values": {"sites": {"Ni1": {"Vzz_1e21_V_per_m2": -0.24, "asymmetry": 0.0, "isotope": "61Ni", "quadrupole_coupling_size_MHz": 0.954, "highest_NQR_line_MHz": 0.477}, "Ni2": {"Vzz_1e21_V_per_m2": 0.49, "asymmetry": 0.0, "isotope": "61Ni", "quadrupole_coupling_size_MHz": 1.92, "highest_NQR_line_MHz": 0.962}, "Zn1": {"Vzz_1e21_V_per_m2": -3.99, "asymmetry": 0.0, "Vzz_axis": "along c (towards a neighbouring Ni)", "isotope": "67Zn", "quadrupole_coupling_size_MHz": 11.8, "highest_NQR_line_MHz": 3.54}, "Zn2": {"Vzz_1e21_V_per_m2": 4.63, "asymmetry": 0.0, "Vzz_axis": "along c (towards a neighbouring Ni)", "isotope": "67Zn", "quadrupole_coupling_size_MHz": 13.7, "highest_NQR_line_MHz": 4.1}}}, "ground_state": {"method": "r²SCAN", "program": "our DFT code", "energy_above_hull_meV_per_atom": 85, "magnetic_order": "none"}, "notes_on_the_results": {"notes": ["The gradient at Ni1 and Ni2 is less sure than the known error says. In our repeats of gradients over 0.3 × 10²¹ V/m² that passed our other checks, our DFT code's and VASP's sizes differed by over a quarter at 17 of 48 sites of Ni and 12 of 44 of Ir, against 4% of all others.", "At Ni1 and Ni2, a coarser mesh of k-points may change the gradient by up to a quarter, or by 0.04 × 10²¹ V/m² where it is small.", "The remaining notes are on the crystal's structure and ground state.", "Another structure of this formula, one from OQMD in space group P6_3/m, lies 19 meV per atom below the crystal."]}, "run_times": {"this_property": ["Our DFT code, r²SCAN single point with electric field gradients (7 atoms, 5,324 k-points): 11 s on 16 vCPUs (AMD EPYC).", "Our DFT code, r²SCAN single point with electric field gradients (7 atoms, 2,048 k-points): 18 s on 4 vCPUs (AMD EPYC).", "Together these used 4.1 vCPU-minutes."]}}